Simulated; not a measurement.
{"material": "amorphous Si₀.₆La₀.₄O₁.₃₁N₀.₃₃ on Si", "family": "amorphous insulators on silicon, germanium and other cubic channels", "design": {"channel": "Si", "host": "Si", "guest": "La", "share": 0.4, "nitrogen": 0.2}, "what": "one cell of amorphous Si₀.₆La₀.₄O₁.₃₁N₀.₃₃", "formula": "La16N12O54Si24", "method": "Quenched from the melt with the learned potential PET-MAD, which also gave the vibrations, and relaxed with its cell in r²SCAN (our DFT code). The gap with vibrations is from one snapshot, so its difference from the gap at rest is noisy. A gap is at Γ. It passes over one filled level for every 20 anions, and up to as many empty ones that are spread over fewer than ten atoms. The optical permittivity is from r²SCAN in VASP.", "check_against_measurements": {"summary": "This method failed its check, against internal photoemission from one group on 12 channels and photoemission from seven groups on silicon. Between channels, a change in the insulator's conduction edge over the channel's valence edge was 0.68 eV off (root mean square), where 0.5 was allowed and predicting no change gives 0.70. A change of insulator was 0.69 eV off for electrons, against 0.64, and 0.87 for holes, against 0.92. Without silica, both were about twice as far off as predicting no change. Against internal photoemission, the conduction edges of insulators other than silica lay 0.5 eV too low on silicon, on average, and 0.5 eV too high on germanium. Barriers for holes were 0.7 eV too high on average, and Al₂O₃'s and HfO₂'s on silicon 0.9 to 2.3 eV too high. Nine of the alloy channels weren't compared, SiGe among them. The channel's gap, which the barrier for electrons subtracts, is unchecked, as are the density, the permittivity and the bonds.", "properties": {}}, "caveats": ["By our own rule, a cell is partly crystallised if its cations' strongest Bragg peak is over half a perfect crystal's. Glassy ones have 0.15 to 0.4 of it, and some lie between.", "The hybrid's gaps of these glasses can miss those of real films by about 2 eV either way. Silica's is 9.9 eV against a measured 8.9 (Afanas'ev and Stesmans, 2000)."], "quench_ps": 13.8, "partly_crystallised": false, "density_g_cm3": 4.367, "optical_permittivity_zz": 3.347, "gap_ev": {"r2scan": 4.012, "hse06": 5.052, "dielectric_dependent_pbe0": 6.212, "dielectric_dependent_pbe0_with_vibrations": 5.974}, "cations": {"La": {"anions_around": 7.375, "median_bond_angstrom": 2.543}, "Si": {"anions_around": 4.125, "median_bond_angstrom": 1.663}}, "largest_force_left_ev_angstrom": 0.06, "structure_from_learned_potential": {"lattice_angstrom": [[11.445, 0.0, 0.0], [0.0, 11.445, 0.0], [0.0, 0.0, 11.445]], "sites_fractional": [["O", 0.8909, 0.195, 0.0597], ["Si", 0.3948, 0.2031, 0.8756], ["O", 0.487, 0.9381, 0.0087], ["O", 0.0654, 0.0744, 0.16], ["La", 0.9461, 0.8608, 0.9672], ["La", 0.0685, 0.24, 0.9374], ["La", 0.7422, 0.7988, 0.7439], ["Si", 0.5256, 0.3617, 0.0708], ["Si", 0.0932, 0.2706, 0.6555], ["Si", 0.8413, 0.66, 0.1925], ["O", 0.206, 0.4216, 0.3661], ["O", 0.134, 0.3307, 0.7739], ["O", 0.9981, 0.051, 0.8863], ["O", 0.5719, 0.7562, 0.8755], ["O", 0.9951, 0.569, 0.4916], ["O", 0.516, 0.7763, 0.3254], ["O", 0.3147, 0.7028, 0.2384], ["Si", 0.4629, 0.0312, 0.7083], ["O", 0.9974, 0.2798, 0.2331], ["O", 0.905, 0.7494, 0.6039], ["O", 0.5089, 0.3206, 0.203], ["N", 0.8547, 0.0822, 0.2688], ["O", 0.7352, 0.7022, 0.2873], ["La", 0.1147, 0.6593, 0.605], ["O", 0.4432, 0.0128, 0.3842], ["N", 0.2978, 0.7813, 0.4649], ["O", 0.3119, 0.7055, 0.844], ["O", 0.7695, 0.5846, 0.0975], ["O", 0.1456, 0.8963, 0.3096], ["N", 0.1116, 0.5842, 0.8031], ["O", 0.1762, 0.2826, 0.5389], ["O", 0.4693, 0.2487, 0.9932], ["Si", 0.2028, 0.8898, 0.4446], ["Si", 0.9522, 0.1561, 0.1832], ["Si", 0.3831, 0.7156, 0.3582], ["Si", 0.4313, 0.5173, 0.5327], ["O", 0.2851, 0.0177, 0.1583], ["O", 0.7215, 0.3793, 0.7978], ["O", 0.7234, 0.906, 0.9392], ["Si", 0.7131, 0.0593, 0.225], ["O", 0.1268, 0.871, 0.0883], ["La", 0.1262, 0.6831, 0.1991], ["Si", 0.8526, 0.3516, 0.7093], ["O", 0.7752, 0.1396, 0.4881], ["O", 0.5748, 0.5124, 0.5529], ["O", 0.0104, 0.1075, 0.4488], ["O", 0.6122, 0.7706, 0.1012], ["Si", 0.9336, 0.8848, 0.5767], ["La", 0.6487, 0.3047, 0.4308], ["O", 0.3321, 0.2121, 0.3811], ["Si", 0.2757, 0.331, 0.4434], ["Si", 0.8761, 0.0713, 0.4194], ["La", 0.7077, 0.1845, 0.9126], ["N", 0.8766, 0.2148, 0.782], ["O", 0.7895, 0.4022, 0.345], ["Si", 0.9777, 0.5414, 0.8612], ["Si", 0.1582, 0.9683, 0.185], ["O", 0.4219, 0.5879, 0.4109], ["La", 0.4563, 0.1146, 0.1864], ["N", 0.2352, 0.0306, 0.486], ["N", 0.8884, 0.9625, 0.6945], ["Si", 0.1738, 0.6899, 0.885], ["Si", 0.5957, 0.8536, 0.9811], ["O", 0.9185, 0.4705, 0.7542], ["N", 0.358, 0.9366, 0.7377], ["O", 0.6274, 0.1291, 0.3143], ["Si", 0.4424, 0.2799, 0.6391], ["La", 0.3355, 0.4868, 0.8386], ["O", 0.6583, 0.7786, 0.5551], ["O", 0.5833, 0.9584, 0.6803], ["La", 0.626, 0.9646, 0.4801], ["O", 0.1168, 0.8174, 0.8617], ["O", 0.9809, 0.4456, 0.9709], ["Si", 0.6285, 0.7883, 0.2399], ["La", 0.2901, 0.9318, 0.9317], ["Si", 0.3636, 0.0958, 0.4634], ["La", 0.7768, 0.6112, 0.5052], ["La", 0.6593, 0.5577, 0.9229], ["La", 0.442, 0.7631, 0.6901], ["O", 0.6675, 0.0936, 0.0985], ["O", 0.2773, 0.1456, 0.9285], ["N", 0.0798, 0.8965, 0.5429], ["O", 0.1734, 0.6427, 0.0181], ["La", 0.8461, 0.4006, 0.1393], ["O", 0.3458, 0.5787, 0.6297], ["N", 0.3739, 0.2964, 0.7671], ["Si", 0.9501, 0.0841, 0.7533], ["N", 0.394, 0.372, 0.5255], ["N", 0.4396, 0.134, 0.59], ["O", 0.5262, 0.4953, 0.7737], ["O", 0.9144, 0.7706, 0.1483], ["La", 0.9997, 0.3911, 0.4096], ["O", 0.4981, 0.1129, 0.8245], ["O", 0.5807, 0.3127, 0.6443], ["O", 0.8598, 0.932, 0.4581], ["O", 0.9369, 0.5698, 0.2482], ["Si", 0.6396, 0.452, 0.6855], ["O", 0.7659, 0.4044, 0.597], ["O", 0.8967, 0.6605, 0.8876], ["Si", 0.1029, 0.0496, 0.5474], ["O", 0.4736, 0.4789, 0.0138], ["O", 0.9687, 0.3226, 0.6065], ["O", 0.7079, 0.5911, 0.7093], ["O", 0.6773, 0.9219, 0.2601], ["O", 0.6659, 0.3576, 0.0331], ["N", 0.0772, 0.1214, 0.6734]]}, "structure_after_r2scan": {"lattice_angstrom": [[11.303, 0.329, -0.043], [0.329, 11.501, 0.322], [-0.043, 0.322, 11.51]], "sites_fractional": [["O", 0.8857, 0.1955, 0.0609], ["Si", 0.399, 0.198, 0.8662], ["O", 0.4835, 0.947, 0.006], ["O", 0.062, 0.0638, 0.1539], ["La", 0.9467, 0.8635, 0.9703], ["La", 0.0668, 0.2398, 0.9421], ["La", 0.7446, 0.7978, 0.7511], ["Si", 0.5128, 0.3557, 0.0605], ["Si", 0.0975, 0.2723, 0.6566], ["Si", 0.8435, 0.6513, 0.1896], ["O", 0.2004, 0.4336, 0.3577], ["O", 0.1321, 0.3291, 0.7748], ["O", 0.0171, 0.0493, 0.8927], ["O", 0.5767, 0.7622, 0.8883], ["O", 0.9901, 0.5705, 0.4861], ["O", 0.5221, 0.7763, 0.327], ["O", 0.3123, 0.7258, 0.2404], ["Si", 0.4632, 0.0254, 0.7074], ["O", 0.0004, 0.2712, 0.2299], ["O", 0.9137, 0.7539, 0.6149], ["O", 0.4737, 0.3061, 0.1846], ["N", 0.8553, 0.0858, 0.2764], ["O", 0.7463, 0.6986, 0.2909], ["La", 0.1141, 0.6506, 0.5979], ["O", 0.4442, 0.0166, 0.381], ["N", 0.3137, 0.7874, 0.4711], ["O", 0.3096, 0.6934, 0.8316], ["O", 0.764, 0.5877, 0.0973], ["O", 0.1424, 0.8989, 0.32], ["N", 0.1055, 0.5878, 0.8014], ["O", 0.1784, 0.2947, 0.5394], ["O", 0.4812, 0.2493, 0.9705], ["Si", 0.2081, 0.8944, 0.4502], ["Si", 0.9523, 0.1519, 0.1849], ["Si", 0.3876, 0.7251, 0.3573], ["Si", 0.4253, 0.5167, 0.5259], ["O", 0.2841, 0.0038, 0.1566], ["O", 0.7222, 0.3793, 0.8007], ["O", 0.7227, 0.9167, 0.9348], ["Si", 0.7138, 0.0633, 0.2322], ["O", 0.1287, 0.8585, 0.0964], ["La", 0.1368, 0.6594, 0.1951], ["Si", 0.8548, 0.3553, 0.7124], ["O", 0.772, 0.1461, 0.4918], ["O", 0.5678, 0.5169, 0.5554], ["O", 0.0092, 0.1171, 0.4553], ["O", 0.6233, 0.789, 0.1103], ["Si", 0.9432, 0.8896, 0.5928], ["La", 0.6455, 0.3093, 0.4314], ["O", 0.3252, 0.219, 0.3784], ["Si", 0.2747, 0.3386, 0.4378], ["Si", 0.8771, 0.0781, 0.4261], ["La", 0.709, 0.1839, 0.9155], ["N", 0.8845, 0.216, 0.7868], ["O", 0.7879, 0.3934, 0.339], ["Si", 0.9711, 0.5443, 0.8565], ["Si", 0.159, 0.9544, 0.1875], ["O", 0.4175, 0.588, 0.4013], ["La", 0.4504, 0.1044, 0.1769], ["N", 0.2381, 0.0333, 0.4856], ["N", 0.9003, 0.9646, 0.7095], ["Si", 0.1732, 0.6848, 0.8814], ["Si", 0.5989, 0.863, 0.9834], ["O", 0.9146, 0.4759, 0.7511], ["N", 0.358, 0.9346, 0.7391], ["O", 0.6245, 0.1367, 0.3134], ["Si", 0.4452, 0.2756, 0.6322], ["La", 0.3245, 0.4745, 0.8317], ["O", 0.6679, 0.7842, 0.5526], ["O", 0.5843, 0.9476, 0.682], ["La", 0.6287, 0.9725, 0.4844], ["O", 0.1164, 0.8164, 0.8684], ["O", 0.9772, 0.4444, 0.9675], ["Si", 0.6378, 0.7952, 0.248], ["La", 0.284, 0.9321, 0.9306], ["Si", 0.3633, 0.0995, 0.4594], ["La", 0.7791, 0.6191, 0.5161], ["La", 0.6426, 0.5568, 0.9232], ["La", 0.4372, 0.7578, 0.6836], ["O", 0.6697, 0.0885, 0.1015], ["O", 0.2854, 0.1475, 0.9327], ["N", 0.0891, 0.9003, 0.5539], ["O", 0.1817, 0.6278, 0.0134], ["La", 0.8419, 0.3976, 0.1355], ["O", 0.3342, 0.572, 0.6202], ["N", 0.3681, 0.2908, 0.7534], ["Si", 0.9624, 0.0847, 0.7596], ["N", 0.3982, 0.3725, 0.5136], ["N", 0.4434, 0.1316, 0.5843], ["O", 0.5175, 0.4899, 0.7734], ["O", 0.9199, 0.7576, 0.1449], ["La", 0.9939, 0.391, 0.4036], ["O", 0.5013, 0.1043, 0.8175], ["O", 0.5825, 0.3099, 0.6464], ["O", 0.8656, 0.9407, 0.4733], ["O", 0.9424, 0.5518, 0.2413], ["Si", 0.6339, 0.4524, 0.6875], ["O", 0.762, 0.4111, 0.6008], ["O", 0.887, 0.6639, 0.8815], ["Si", 0.1079, 0.0524, 0.5525], ["O", 0.4561, 0.4774, 0.0047], ["O", 0.9686, 0.3288, 0.6082], ["O", 0.6914, 0.5956, 0.7149], ["O", 0.6833, 0.9249, 0.2741], ["O", 0.6574, 0.3575, 0.0409], ["N", 0.0864, 0.1231, 0.6754]]}, "run_times": ["r²SCAN and HSE06 on the channel's crystal in our DFT code (8 atoms): 26 s on 16 vCPUs (Intel Xeon).", "melt, quench and vibrations of the glass with PET-MAD, 6 runs (106 atoms): 914 to 2,128 s each on 4 vCPUs (AMD EPYC, Intel Xeon).", "r²SCAN relaxation of the glass in our DFT code, 6 runs (106 atoms): 327 to 614 s each on 16 vCPUs (AMD EPYC, Intel Xeon).", "levels of the glass in our DFT code, once with HSE06 and twice with dielectric-dependent PBE0, 6 runs (106 atoms): 244 to 851 s each on 16 vCPUs (AMD EPYC, Intel Xeon).", "melt and quench of the insulator on the channel with PET-MAD, 10 runs (221 atoms): 563 to 2,704 s each on 16 vCPUs (AMD EPYC, Intel Xeon).", "r²SCAN relaxation of the stack in our DFT code, 10 runs (221 atoms): 109 to 311 s each on 16 vCPUs (AMD EPYC, Intel Xeon)."]}